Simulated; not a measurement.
{"formula": "NaTlPb2Br6", "space_group": "R3", "property": "refractive index and optical absorption", "method": {"name": "r²SCAN+rVV10 by independent particles, moved to HSE06's gap, without excitons, local fields, phonons or spin–orbit coupling", "program": "dft", "known_error": "In our tests on 54 crystals with direct gaps over 1.2 eV, it missed the refractive index measured below the gap by 3% on average, while Abbe numbers were about a quarter too high, and absorption near the edge was often only half the measured."}, "notes": ["The onsets share the error of HSE06's gap. In our tests on 56 compounds of Tl, Pb or Bi, HSE06 without spin–orbit coupling missed the measured gap by 0.5 eV on average, and was usually too wide.", "If this is a halide perovskite, its gap with the coupling is far too narrow: in our tests by 0.5 eV with germanium, and in static cubic cells by 1.1 to 2.1 with tin and 1.5 with lead.", "Coordinates of k are in the reciprocal axes of the conventional cell.", "The remaining notes are on the crystal's structure and ground state.", "Without spin–orbit coupling, the gap in r²SCAN+rVV10 of a halide of Tl or Pb is typically about 10% too narrow.", "With spin–orbit coupling a gap in r²SCAN+rVV10 is usually too narrow, so it needn't be nearer the real one than the gap without."], "caution": "Some of these results are doubtful; see the notes after them.", "values": {"refractive_index_at_long_wavelengths": 2.1, "electronic_permittivity": 4.39, "refractive_index_at_589_nm": 2.21, "refractive_index_at_589_nm_by_polarisation": {"across c": 2.21, "along c": 2.19}, "birefringence_at_long_wavelengths": 0.021, "birefringence_at_589_nm": 0.022, "abbe_number": 13, "onset_of_direct_absorption_at_1_per_μm_eV": 3.46, "onset_above_band_gap_eV": 0.06, "onset_of_direct_absorption_at_10_per_μm_eV": 3.88, "direct_absorption_at_589_nm_per_μm": 0, "efficiency_of_an_ideal_solar_cell_0.5_μm_thick_by_direct_absorption_percent": 1.4}, "structure": {"cell": {"a": 7.75, "c": 20.39}, "sites": [["Na", "3a", 0, 0, 0], ["Tl", "3a", 0, 0, 0.4855], ["Pb", "3a", 0, 0, 0.1989], ["Pb", "3a", 0, 0, 0.6894], ["Br", "9b", 0.0157, 0.3535, 0.2672], ["Br", "9b", 0.0695, 0.7122, 0.7659]], "relaxed_in": "r²SCAN+rVV10", "starting_structure": "a calculated one from the Alexandria database"}, "ground_state": {"method": "r²SCAN+rVV10", "program": "dft", "energy_above_hull_meV_per_atom": 63, "magnetic_order": "none"}, "notes_on_the_results": {"notes": ["Every transition is moved up by 0.36 eV, which makes the least direct gap 3.46 eV, as in HSE06. The band gap in HSE06 is 3.40 eV, and without phonons nothing is absorbed between the two.", "The transition across r²SCAN+rVV10's least direct gap, at a point near k = (0.02, 0.02, 0.11), is allowed: its Kane energy 2|p|²/m is 1.79 eV, as a mean over polarisations (1.6 across c and 2.1 along c). Another strong transition lies only 0.09 eV higher, and isn't counted.", "Up to 10 eV, the mean ε₂, smoothed by 0.1 eV, has peaks of 4.6 at 4.4 eV and 7.3 at 5.3 eV.", "Spin–orbit coupling, which is left out, narrows the least direct gap by 1.10 eV, and may move the onsets by as much. The Abbe number would be lower, with the edge so near to blue light. A solar cell's efficiency could be far from this one."]}, "run_times": {"this_property": ["HSE06 single point with band energies (10 atoms, 16 k-points, bands at 5 k-points): 28 s on 16 vCPUs (Intel Xeon).", "r²SCAN+rVV10 single point with independent-particle optics (10 atoms, 4×4×4 k-mesh, 107 bands, k·p interpolation between the k-points): 74 s on 4 vCPUs (Intel Xeon).", "r²SCAN+rVV10 single point with independent-particle optics (10 atoms, 4×4×4 k-mesh, 1 k-point for the optics, 25 empty bands): 75 s on 4 vCPUs (Intel Xeon).", "Together these used 17 vCPU-minutes."]}}